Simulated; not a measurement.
{"formula": "Rb6Sn5I6F10", "space_group": "C2/m", "property": "effective masses", "method": {"name": "r²SCAN+rVV10 without spin–orbit coupling or phonons, as the bare bands' conductivity masses, averaged over each edge's carriers at 300 K", "program": "The DFT code and BoltzTraP2 26.3.1", "known_error": "In our tests against HSE06 with spin–orbit coupling, r²SCAN's mean masses were 8% off for the electrons of 12 semiconductors and 13% off for the holes of nine, which were mostly too light."}, "notes": ["A carrier's mass is the harmonic mean over directions.", "The distance to the next band is the least at one k-point, among the states within 0.1 eV of the edge.", "Spin–orbit coupling on its heavy atoms can change the masses markedly.", "Values are capped at 50 mₑ. A heavier mass is only rough, and the interpolation's noise can make it far too light.", "Coordinates of k are in the reciprocal axes of the conventional cell.", "The remaining notes are on the crystal's structure and ground state.", "The gap of a halide in r²SCAN+rVV10 is typically 25 to 35% too narrow, by our tests.", "With spin–orbit coupling a gap in r²SCAN+rVV10 is usually too narrow, so it needn't be nearer the real one than the gap without."], "caution": "The crystal's structure or ground state is in some doubt; see the notes after the results.", "structure": {"cell": {"a": 20.319, "b": 6.372, "c": 12.493, "beta": 108.79}, "sites": [["Rb", "4i", 0.1089, 0, 0.5678], ["Rb", "4i", 0.2404, 0, 0.3624], ["Rb", "4i", 0.3921, 0, 0.1793], ["Sn", "2a", 0, 0, 0], ["Sn", "4i", 0.2592, 0, 0.8528], ["Sn", "4i", 0.3913, 0, 0.6596], ["I", "2b", 0, 0.5, 0], ["I", "2d", 0, 0.5, 0.5], ["I", "4i", 0.0116, 0, 0.2575], ["I", "4i", 0.1609, 0, 0.0422], ["F", "4i", 0.2958, 0, 0.7093], ["F", "8j", 0.1648, 0.2829, 0.4555], ["F", "8j", 0.1908, 0.2194, 0.757]], "relaxed_in": "r²SCAN+rVV10", "starting_structure": "a calculated one from the Materials Cloud three-dimensional crystals database, as copied in the data set Massive Atomic Diversity"}, "values": {"electron_mass_mₑ": 0.28, "electron_masses_by_direction_mₑ": {"along b": 0.093, "along c": 14, "normal to the bc plane": "over 50"}, "electron_density_of_states_mass_mₑ": 2.0, "effective_density_of_conduction_states_at_300_K_per_cm3": 7.2e+19, "conduction_bottom_at": "zone-boundary point k = (0.5, 0.5, 0)", "distance_to_the_next_conduction_band_eV": 0.75, "hole_mass_mₑ": 0.6, "hole_masses_by_direction_mₑ": {"along b": 0.21, "at 2° from c": 6.6, "at 2° from the normal to the bc plane": "over 50"}, "hole_density_of_states_mass_mₑ": 2.3, "effective_density_of_valence_states_at_300_K_per_cm3": 8.9e+19, "valence_top_at": "zone-boundary point k = (0.5, 0.5, 0)", "distance_to_the_next_valence_band_eV": 0.48}, "ground_state": {"method": "r²SCAN+rVV10", "program": "dft", "energy_above_hull_meV_per_atom": 0, "magnetic_order": "none"}, "notes_on_the_results": {"notes": ["Electrons, whose edge lies at the zone-boundary point k = (0.5, 0.5, 0): 0.093 mₑ along b, 13.6 along c and 660 normal to the bc plane, with a harmonic mean of 0.28. Their density-of-states mass, with all bands and valleys, is 2.01 mₑ. At the edge's own wavevector, the next band lies 0.82 eV higher. Among the states within 0.1 eV of the edge, that vertical distance falls to about 0.75 eV.", "Holes, whose edge lies at the zone-boundary point k = (0.5, 0.5, 0): 0.21 mₑ along b, 6.58 at 2° from c and 87 at 2° from the normal to the bc plane, with a harmonic mean of 0.60. Their density-of-states mass, with all bands and valleys, is 2.33 mₑ. At the edge's own wavevector, the next band lies 0.56 eV lower. Among the states within 0.1 eV of the edge, that vertical distance falls to about 0.48 eV.", "The remaining notes are on the crystal's structure and ground state.", "The ground state's band edges weren't searched for again with spin–orbit coupling, so its gap with that may be too wide."]}, "run_times": {"this_property": ["r²SCAN+rVV10 single point with band energies, 7 runs (27 atoms, 16 k-points): from 10 s (bands at 1 k-point) to 79 s (bands at 320 k-points) on 16 vCPUs (AMD EPYC), summing to 5.3 min.", "BoltzTraP2, band interpolation and Boltzmann transport (27 atoms, 2 bands, 611 irreducible k-points): 11 s on 4 vCPUs (AMD EPYC).", "Together these used 86 vCPU-minutes."]}}